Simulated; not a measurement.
{"formula": "Zr2BiS", "space_group": "R3m", "property": "Bader charges", "method": {"name": "r²SCAN, with Bader's analysis of the density", "program": "our DFT code", "known_error": "In our tests on over 100 crystals, our DFT code's and VASP's mean charges of an element differed by 0.01 e in the median, and by about 0.3 e at most, in perchlorates, where our DFT code's match a calculation with all the electrons."}, "notes": ["Sites are numbered by element in the order of the structure's list, and are given only where an element's atoms differ by 0.05 e or more.", "A Bader charge is not an oxidation state: in a salt it's usually smaller, and in an alloy it also counts how the atoms share the space.", "Our own script averages the atoms' charges, and gives any maximum of the density on a bond between two like atoms of a non-metal or metalloid to those atoms.", "Electrons between the atoms, as in an electride, count as an atom's unless the density has a maximum there.", "The values leave out spin–orbit coupling."], "structure": {"cell": {"a": 3.824, "c": 20.52}, "sites": [["Zr", "3a", 0, 0, 0], ["Zr", "3a", 0, 0, 0.2055], ["Bi", "3a", 0, 0, 0.4351], ["S", "3a", 0, 0, 0.6037]], "relaxed_in": "r²SCAN", "starting_structure": "a calculated one from the Alexandria database"}, "values": {"mean_charges_e": {"Zr": 1.47, "Bi": -1.13, "S": -1.81}, "charges_of_unlike_sites_e": {"Zr1": 1.5, "Zr2": 1.44}, "mean_basin_volumes_Å3": {"Zr": 15.7, "Bi": 33.1, "S": 22.1}}, "ground_state": {"method": "r²SCAN", "program": "our DFT code", "energy_above_hull_meV_per_atom": 112, "magnetic_order": "none"}, "run_times": {"this_property": ["Our DFT code, r²SCAN single point with Bader charges (4 atoms, 2,916 k-points): 18 s on 4 vCPUs (AMD EPYC)."]}}